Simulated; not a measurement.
{"formula": "Sr2CoWO6", "space_group": "P-1", "property": "quasiparticle band gap", "method": {"name": "G₀W₀ from r²SCAN, without phonons or spin–orbit coupling, but for the values that name the coupling", "program": "VASP 6.6.1", "known_error": "In our tests on 16 magnetic insulators of 3d metals, G₀W₀ from r²SCAN missed the measured gap, mostly an optical one, by 0.35 eV on average and by 1.1 at worst, and was usually too narrow."}, "notes": ["The d orbitals of Co are filled as in the ground state, but neither r²SCAN nor G₀W₀ has a U.", "Whether the gap is direct is judged in the zone of the magnetic cell, which is twice as large as the crystal's primitive cell and folds its bands.", "VASP gives the quasiparticle levels, in the ground state's magnetic order, and our own scripts extrapolate them in k-points and basis and interpolate them between k-points.", "The remaining notes are on the crystal's structure and ground state.", "The crystal's structure is within 0.1 Å of space group C2/m.", "r²SCAN+U can choose the wrong magnetic order, or give one to a crystal that really has none.", "With a U, an order of the d orbitals can distort a crystal far more than it really does."], "caution": "The crystal's structure or ground state is in some doubt; see the notes after the results.", "structure": {"cell": {"a": 5.595, "b": 5.601, "c": 5.607, "alpha": 119.5, "beta": 90.37, "gamma": 119.93}, "sites": [["Sr", "2i", 0.2517, 0.4986, 0.7463], ["Co", "1a", 0, 0, 0], ["W", "1f", 0.5, 0, 0.5], ["O", "2i", 0.2243, 0.9924, 0.7031], ["O", "2i", 0.2674, 0.9499, 0.2039], ["O", "2i", 0.2888, 0.5213, 0.2874]], "relaxed_in": "r²SCAN+U (U = 2.3 eV on Co and 3 eV on W)", "starting_structure": "a calculated one from the Materials Project"}, "values": {"band_gap_eV": 2.03, "gap_type": "indirect", "least_direct_gap_eV": 2.31, "numerical_error_eV": 0.18, "band_gap_with_spin_orbit_eV": 1.98, "band_gap_in_r²SCAN_eV": 1.08, "quasiparticle_weight_at_valence_top": 0.62, "quasiparticle_weight_at_conduction_bottom": 0.67}, "ground_state": {"method": "r²SCAN+U", "program": "our DFT code", "energy_above_hull_meV_per_atom": 0, "band_gap_eV": 2.53, "band_gap_with_spin_orbit_eV": 2.51, "magnetic_order": "antiferromagnetic"}, "notes_on_the_results": {"notes": ["In r²SCAN+U the valence-band top lies elsewhere.", "By their charge within the atoms' spheres, the states at the top are 78% Co d and 13% O p, and those at the bottom 58% Co d and 18% W d. In these runs r²SCAN's own gap is 1.08 eV, and these two states lie 1.13 eV apart in it. The electrons' permittivity ε∞, in the RPA on r²SCAN's orbitals, is 5.1 on the finest mesh. The quasiparticles' weights Z are 0.62 at the top and 0.67 at the bottom.", "Convergence: meshes of 4 and 8 k-points, with the screening and the empty bands cut off at 100 eV, put the two edge states 2.33 eV apart. Extrapolating the mesh changes that by −0.04 eV, and extrapolating the basis by −0.26 eV. These steps are numerical, and only their sum is G₀W₀'s gap. The basis's effect was found on a coarse mesh, in the chemical cell with parallel spins, with cutoffs of up to 400 eV, and carried to these states by a fit on their orbitals. The gap's numerical error is about ±0.18 eV, mostly from the basis.", "With spin–orbit coupling and the spins along c, the gap is 1.98 eV. The shifts are those of like states in self-consistent r²SCAN+U, at the edges' k-points and others near them in energy. That run has a U of 4 eV, starts from the collinear filling of the d orbitals, and tries no other.", "The remaining notes are on the crystal's structure and ground state.", "The crystal's relaxation began in space group I4/m with 10 atoms in the primitive cell, and didn't keep that symmetry."]}, "run_times": {"this_property": ["Our DFT code, r²SCAN+U single point with band energies (20 atoms, 196 k-points, bands at 1 k-point, spin-polarised): 30 s on 16 vCPUs (AMD EPYC)."]}}